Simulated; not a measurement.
{"formula": "Ba2BiTeO6", "space_group": "Fm-3m", "property": "relaxed structure and formation energy", "method": {"name": "r²SCAN", "program": "dft", "known_error": "On oxides and halides in our tests, it missed measured formation enthalpies by 0.07 eV per atom and volumes by 1% on average. Its competing phases and elements may have used any of our builds. Put on one zero, their energies agreed within 0.13 meV per atom in nine of ten, but about one magnetic run in fifty ended in another state."}, "notes": ["A learned potential took the relaxation's first steps, and DFT finished it. No distortion of lower symmetry was looked for, except any that an order of spins or orbitals brings, so the crystal may be unstable against one.", "The values with spin–orbit coupling rest on a further run, with no atom moved. All the others leave it out. In our tests on four compounds of Pb, formation energies lay 0.12 eV per atom below measured enthalpies on average without the coupling, and 0.03 below with it.", "The hull is built from a list of measured and predicted phases of these elements, in the same method. Most of those were relaxed by a learned potential and then loosely by DFT, which in a few left the potential's cell as it was.", "Without spin–orbit coupling, which lowers free atoms of Tl, Pb, Bi and Po, the cohesive energy is too high.", "The states at the Fermi level are averaged over about 0.1 eV.", "The formation energy is relative to bcc Ba, rhombohedral Bi, trigonal Te and O₂ molecules.", "Our list of phases has no other structure of this formula, so none was compared."], "structure": {"cell": {"a": 8.678}, "sites": [["Ba", "8c", 0.25, 0.25, 0.25], ["Bi", "4a", 0, 0, 0], ["Te", "4b", 0.5, 0.5, 0.5], ["O", "24e", 0.2651, 0, 0]], "relaxed_in": "r²SCAN", "before_relaxation": {"source": "a calculated one from the Alexandria database", "space_group": "Fm-3m", "cell": {"a": 8.765}, "sites": [["Ba", "8c", 0.25, 0.25, 0.25], ["Bi", "4a", 0, 0, 0], ["Te", "4b", 0.5, 0.5, 0.5], ["O", "24e", 0.2643, 0, 0]]}}, "values": {"formation_energy_eV_per_atom": -1.99, "energy_above_hull_meV_per_atom": 109, "cohesive_energy_eV_per_atom": 4.56, "band_gap_eV": 0.0, "states_at_fermi_level_per_eV_per_atom": 0.17, "unenhanced_sommerfeld_coefficient_mJ_per_K2_per_mol_of_atoms": 0.4, "density_g_per_cm3": 7.19, "volume_Å3_per_atom": 16.34, "magnetic_order": "none", "formation_energy_with_spin_orbit_eV_per_atom": -1.942, "band_gap_with_spin_orbit_eV": 0.0, "states_at_fermi_level_with_spin_orbit_per_eV_per_atom": 0.2, "dimensions_of_bonding": 3, "is_polar": false, "nearest_neighbours_Å": {"Te–O": 2.04, "Bi–O": 2.3, "Ba–O": 3.07}, "neighbours": {"Ba": "12 O at 3.07 Å [BaO₁₂ cuboctahedron]", "Bi": "6 O at 2.30 Å [BiO₆ octahedron]", "Te": "6 O at 2.04 Å [TeO₆ octahedron]", "O": "1 Te at 2.04 Å, 1 Bi at 2.30 Å (Te–O–Bi 180°) and 4 Ba at 3.07 Å"}, "shortest_distances_of_other_pairs_Å": {"Ba–Bi": 3.76}, "lowest_mixture_of_other_formulas": [{"formula": "Ba3Bi2TeO9", "space_group": "P-3c1", "share_of_atoms": 0.75, "formation_energy_eV_per_atom": -2.099, "structure_is_from": "the Materials Project"}, {"formula": "BaTeO3", "space_group": "P2_1/m", "share_of_atoms": 0.25, "formation_energy_eV_per_atom": -2.097, "structure_is_from": "the Materials Project"}], "energy_above_that_mixture_meV_per_atom": 109}, "notes_on_the_results": {"notes": ["Through its 12 O, Ba shares faces with 6 Ba, 4 Bi and 4 Te, and corners with 12 Ba. Through its 6 O, Bi shares faces with 8 Ba, and corners with 6 Te. Through its 6 O, Te shares faces with 8 Ba, and corners with 6 Bi.", "No moments survive from a start with parallel spins. The first, coarse run had moments, which died in the relaxation."]}, "run_times": {"relaxation_and_ground_state": ["The learned potential PET-MAD, first guess at the structure, which DFT may not use (10 atoms): 12 s on 4 vCPUs (AMD EPYC).", "r²SCAN single point, 4 runs (10 atoms): from 7 s (5×5×5 k-mesh, light settings) to 10 s (8×8×8 k-mesh) on 4 vCPUs (AMD EPYC), summing to 36 s.", "r²SCAN relaxation, 3 runs (10 atoms): from 7 s to 9 s (both of those: 6×6×6 k-mesh, spin-polarised, 5 steps) on 16 vCPUs (AMD EPYC), summing to 24 s.", "r²SCAN single point with band energies (10 atoms, 7×7×7 k-mesh, bands at 68 k-points): 15 s on 4 vCPUs (AMD EPYC).", "r²SCAN single point with density of states (10 atoms, 5×5×5 k-mesh, 10×10×10 k-mesh for the density of states): 12 s on 4 vCPUs (AMD EPYC).", "r²SCAN+SOC single point with density of states (10 atoms, 5×5×5 k-mesh, 10×10×10 k-mesh for the density of states): 14 s on 16 vCPUs (AMD EPYC).", "Together these used 15 vCPU-minutes."]}}